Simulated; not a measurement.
{"title": "GeH₃* → GeH₂* + H*, at the two atoms of one dimer (Si–GeH₃ and Si–H) on Si(001)-2×1, strained by −1.5% in its plane", "sort": "decomposition of an adsorbed fragment", "process": "epitaxy on Si from the vapour, or its doping, pretreatment or contamination", "equation": "GeH₃* → GeH₂* + H*", "surface": "Si(001)-2×1, strained by −1.5% in its plane: rows of dimers, eight to a cell. It is clean but for the reacting site. The site is the two atoms of one dimer (Si and Si), of which the first bears GeH₃ and the second H. In the equation, * marks a group on the surface.", "series": [{"series": "decomposition of an adsorbed fragment, as the strain changes (reaction: GeH₃* → GeH₂* + H*; crystal: Si; face: (001)-2×1; cover of the other sites: none; other atom's group: H; at the two atoms of one dimer (Si–GeH₃ and Si–H))", "what_changes": "the strain", "here": "strained by −1.5% in its plane"}, {"series": "decomposition of an adsorbed fragment, as the reaction changes (crystal: Si; face: (001)-2×1; cover of the other sites: none; site: the two atoms of one dimer; other atom's group: H; strain: strained by −1.5% in its plane)", "what_changes": "the reaction", "here": "GeH₃* → GeH₂* + H*, at the two atoms of one dimer (Si–GeH₃ and Si–H)"}, {"series": "decomposition of an adsorbed fragment, as the crystal changes (reaction: GeH₃* → GeH₂* + H*; face: (001)-2×1; cover of the other sites: none; site: the two atoms of one dimer; other atom's group: H; strain: strained by −1.5% in its plane)", "what_changes": "the crystal", "here": "Si, at the two atoms of one dimer (Si–GeH₃ and Si–H)"}], "method": {"slab": "The slab has 7 atomic layers, and was built, before its strain, at the bulk's r²SCAN+rVV10 lattice constants. Its lowest two layers are held, as is the underside's ending of H. The top's reconstruction and cover were chosen, and weren't tested against others. For this record DFT relaxed all but the 64 held atoms of the slab's 149 (GeSi₁₁₂H₃₆), in a periodic cell of 15.14 by 15.14 Å at 90° (2.29 nm²) that is 25 Å high.", "dft": "Plane-wave PAW DFT in our DFT code, with a cutoff of 510 eV (around which the plane waves fade out), the single k-point (0.25, 0.25), Gaussian smearing of 0.02 eV and a dipole correction. Structures were converged on r²SCAN+rVV10's own forces, to 0.03 eV/Å unless a doubt says otherwise, by our optimiser, in which a learned potential only chooses the next point. Each energy is then a single point with a search for lower electronic states, magnetic ones included. The values in HSE06-D3(BJ), rev-vdW-DF2 and RPBE are such single points on r²SCAN+rVV10's structures, and not those methods' own minima or saddles. RPBE has no dispersion term, so can put a state that dispersion binds, as it does a large adsorbed molecule, far too high.", "search": "Paths were searched with the potential PET-MAD (PET-MAD-S 1.6, learned from r²SCAN without spin), with D3(BJ) added. From 13 choices of reacting atoms it relaxed 107 poses with the bonds half made, tried to climb from 18 of them to saddles, and drove the bonds from 10 other starts, and found 8 paths, repeats included. The choices were of these sorts: the group's H moves to a surface Si atom that is two bonds from its site, and its Ge atom bonds to a surface Si atom that is bonded to its site; the group's H moves to a surface Si atom that is two bonds from its site, and its Ge atom bonds to a surface Si atom that is two bonds from its site; the group's H moves to a surface Si atom that is two bonds from its site, and its Ge atom bonds to a surface Si atom that is three or more bonds from its site; the group's H moves to a surface Si atom that is three or more bonds from its site, and its Ge atom bonds to a surface Si atom that is bonded to its site; the group's H moves to a surface Si atom that is three or more bonds from its site, and its Ge atom bonds to a surface Si atom that is two bonds from its site; the group's H moves to a surface Si atom that is three or more bonds from its site, and its Ge atom bonds to a surface Si atom that is three or more bonds from its site. 5 of the lowest paths were then tried in DFT. The record gives one that runs downhill from the gas if there is one, and otherwise the lowest, preferring those without side reactions. Each saddle has a negative curvature in DFT, and was followed down on both sides. A lower path, or another reaction altogether, may exist.", "zero_point_terms": "They are harmonic, from the vibrations of 15 atoms at and around the reacting bonds, with all the others held. Each is for r²SCAN+rVV10's own states, and needn't suit a method whose value is between others.", "warnings": "The optimiser's points go through the program's interface for dynamics, which can warn of a trajectory's energy whenever the search jumps to an unrelated structure. A real change of electronic state at a given structure shows against its single point, and is then listed as a doubt."}, "known_errors": ["This sort of step missed our check against measurements. Against a barrier that we estimated from the measured lifetime of SiH₃ on Si(001) and an assumed prefactor, with zero-point terms added and the lowest of our mechanisms, r²SCAN+rVV10 was 0.34 eV too low (36% of its size). On the same structures the error was 0.34 eV (37%) in HSE06-D3(BJ), 0.53 eV (56%) in rev-vdW-DF2, 0.40 eV (43%) in RPBE.", "In 94 random steps of this kind, a second search with two to four times the tries found a path more than 0.1 eV lower, or one with no barrier, in 6, where barriers averaged 1.0 eV. Six slower ones hadn't ended, and neither search can find a mechanism that wasn't among its routes.", "On our structures, mostly of non-metals, VASP's single points repeated 133 of r²SCAN+rVV10's barriers to 0.008 eV on average (1% of their mean size), and 159 reaction energies to 0.012 eV (1%). A finer k-mesh moved such values by under 0.01 eV on average (under 1%), and by 0.17 eV at most.", "Energies are electronic ones, extrapolated to no smearing, with no zero-point, thermal or entropy terms and no spin–orbit coupling. They hold for this slab and coverage, and the slab's size wasn't varied for this case."], "doubts": ["Some of these results are doubtful; see the notes after them."], "reacting_bonds": {"site_and_mechanism": "the group's H moves to a surface Si atom that is three or more bonds from its site, and its Ge atom bonds to a surface Si atom that is bonded to its site", "bonds_to_form": ["H147–Si10", "Ge146–Si12"], "bonds_to_break": ["Ge146–H147"], "bonds_free_to_break_or_stay": ["Si11–Si12"]}, "outcome": "Three saddles were found on the path.", "values": [{"quantity": "barrier"}, {"quantity": "reverse barrier"}, {"quantity": "reaction energy", "definition": "The energy of the path's end less that of the surface before the step. It's negative where the step releases energy. The product is the minimum in which this path ends, and may not be the lowest.", "eV": {"r²SCAN+rVV10": -0.06, "HSE06-D3(BJ)": 0.0, "rev-vdW-DF2": 0.16, "RPBE": 0.35}, "agreement": "The slab's 3 methods with dispersion disagree on the sign, and span 0.22 eV. RPBE, without dispersion, has the opposite sign to r²SCAN+rVV10.", "zero_point_term_to_add_eV": {"r²SCAN+rVV10": 0.01}}, {"quantity": "reaction energy to the lowest product found", "definition": "The same equation's energy, to the lowest product of a separate search over sites and conformers, which was built by rule and relaxed by DFT. No path to that product was calculated. This case's series take this value. Its route or site, before it relaxed: the group's Ge atom bridges to a Si atom of the next dimer along the row, and what it loses takes that dimer's other atom. In it Si15 is bonded to Si27, Si16, Si31 and Ge146; Si16 is bonded to H147, Si28, Si32 and Si15; Ge146 is bonded to H149, H148, Si11 and Si15; H147 is bonded to Si16.", "eV": {"r²SCAN+rVV10": -1.07, "HSE06-D3(BJ)": -1.02, "rev-vdW-DF2": -0.95, "RPBE": -0.86}, "agreement": "The slab's 3 methods with dispersion agree on the sign, and span 0.12 eV, or 11% of r²SCAN+rVV10's value. RPBE, without dispersion, has the same sign as r²SCAN+rVV10."}], "notes": ["Where two minima follow each other on the path, the saddle between them wasn't located. They can differ in conformation or in bonding.", "HSE06-D3(BJ)'s values are less sure, since the program warned of the surface before the step, saddle 1, saddle 2, saddle 3 and the path's end (dispersion reference change, gap may close)."], "states": {"about": "All of these are r²SCAN+rVV10's, unless a key names another method. An atom's number is its place in the cell, and a bonded neighbour is any atom within about 1.3 times the sum of the covalent radii, which at a saddle can be a mere contact. Energies count from the surface before the step, with any arriving gas far away. An imaginary wavenumber is from DFT's curvature along a direction that the optimiser's model gave, so its size is a lower limit. Stiff vibrations are the harmonic ones above 1300 cm⁻¹, of the atoms around the reacting bonds alone. Bader's charges are left out where their basins were doubtful, and on a slab with covalent bonds between like atoms, where their signs can mislead. Löwdin's are on another scale, and are too positive by the electrons that their orbitals miss, as their mean shows. Atoms' moments are Hirshfeld's. A slab's gap and edges are those of the whole thin slab at its k-points, surface states and underside included, so they aren't the material's own. Those points omit Γ, so they can overstate even the slab's gap, and serve only to compare states. The dipole is the whole cell's, and is positive where its positive end is on top.", "in_order": [{"state": "the surface before the step", "is": "a minimum", "energy_eV": 0.0, "lengths_Å": {"H147–Si10": 3.68, "Ge146–Si12": 4.11, "Ge146–H147": 1.53, "Si11–Si12": 2.4}, "stiff_vibrations_per_cm": [2101, 2131, 2141, 2160], "bonded_neighbours_Å": {"Si10": "Si22 2.32, Si26 2.32, Si9 2.34", "Si11": "Si23 2.35, Si27 2.35, Si12 2.40, Ge146 2.37", "Si12": "H145 1.49, Si24 2.35, Si28 2.35, Si11 2.40", "Ge146": "H148 1.53, H149 1.53, H147 1.53, Si11 2.37", "H147": "Ge146 1.53"}, "loewdin_charges_e": {"Si10": 0.25, "Si11": 0.06, "Si12": 0.16, "Ge146": 0.27, "H147": -0.04, "mean of all atoms": 0.04}, "gap_eV": {"r²SCAN+rVV10": 0.8, "HSE06-D3(BJ)": 1.19}, "band_edges_from_the_vacuum_eV": {"r²SCAN+rVV10": {"highest_filled": -5.36, "lowest_empty": -4.56}, "HSE06-D3(BJ)": {"highest_filled": -5.53, "lowest_empty": -4.34}}, "dipole_e_Å": -0.2}, {"state": "the path's start", "is": "a minimum", "energy_eV": 0.0, "lengths_Å": {"H147–Si10": 3.65, "Ge146–Si12": 4.12, "Ge146–H147": 1.53, "Si11–Si12": 2.4}}, {"state": "saddle 1", "is": "a saddle", "energy_eV": 0.77, "lengths_Å": {"H147–Si10": 1.55, "Ge146–Si12": 4.5, "Ge146–H147": 2.23, "Si11–Si12": 2.48}, "angles_deg": {"Ge146–H147–Si10": 134, "H147–Ge146–Si12": 152, "Si11–Si12–Ge146": 22}, "imaginary_wavenumber_per_cm": 350, "stiff_vibrations_per_cm": [1745, 2094, 2131, 2168], "bonded_neighbours_Å": {"Si10": "H147 1.55, Si26 2.33, Si22 2.33, Si9 2.56", "Si11": "Si23 2.34, Si27 2.34, Si12 2.48, Ge146 2.39", "Si12": "H145 1.49, Si24 2.37, Si28 2.37, Si11 2.48", "Ge146": "H148 1.53, H149 1.53, Si11 2.39", "H147": "Si10 1.55"}, "loewdin_charges_e": {"Si10": 0.18, "Si11": 0.06, "Si12": 0.17, "Ge146": 0.26, "H147": -0.07, "mean of all atoms": 0.04}, "moments_muB": {"cell": 0.0, "Ge146": -0.37, "Si9": 0.35}, "gap_eV": {"r²SCAN+rVV10": 0.3, "HSE06-D3(BJ)": 0.48}, "dipole_e_Å": -0.09}, {"state": "intermediate 1", "is": "a minimum", "energy_eV": 0.09, "lengths_Å": {"H147–Si10": 1.49, "Ge146–Si12": 4.5, "Ge146–H147": 2.99, "Si11–Si12": 2.42}, "other_bonds_since_the_reactants": "Si10–Ge146 formed, and Si9–Si10 parted"}, {"state": "intermediate 2", "is": "a minimum", "energy_eV": 0.29, "lengths_Å": {"H147–Si10": 1.49, "Ge146–Si12": 4.11, "Ge146–H147": 3.58, "Si11–Si12": 2.41}}, {"state": "saddle 2", "is": "a saddle", "energy_eV": 0.74, "lengths_Å": {"H147–Si10": 1.5, "Ge146–Si12": 3.57, "Ge146–H147": 4.3, "Si11–Si12": 2.44}, "angles_deg": {"Ge146–H147–Si10": 125, "H147–Ge146–Si12": 133, "Si11–Si12–Ge146": 39}, "imaginary_wavenumber_per_cm": 28, "stiff_vibrations_per_cm": [2112, 2131, 2144, 2147], "bonded_neighbours_Å": {"Si10": "H147 1.50, Si22 2.35, Si26 2.35, Si9 2.44", "Si11": "Ge146 2.29, Si27 2.34, Si23 2.34, Si12 2.44", "Si12": "H145 1.49, Si24 2.35, Si28 2.35, Si11 2.44", "Ge146": "H149 1.53, H148 1.53, Si11 2.29", "H147": "Si10 1.50"}, "loewdin_charges_e": {"Si10": 0.16, "Si11": 0.08, "Si12": 0.16, "Ge146": 0.23, "H147": -0.05, "mean of all atoms": 0.04}, "moments_muB": {"cell": 0.0, "Ge146": 0.52, "Si9": -0.36}, "gap_eV": {"r²SCAN+rVV10": 0.13, "HSE06-D3(BJ)": 0.18}, "dipole_e_Å": -0.1}, {"state": "intermediate 3", "is": "a minimum", "energy_eV": 0.69, "lengths_Å": {"H147–Si10": 1.5, "Ge146–Si12": 2.73, "Ge146–H147": 5.51, "Si11–Si12": 2.39}, "other_bonds_since_the_reactants": "H145–Ge146 formed"}, {"state": "saddle 3", "is": "a saddle", "energy_eV": 0.8, "lengths_Å": {"H147–Si10": 1.5, "Ge146–Si12": 2.67, "Ge146–H147": 5.43, "Si11–Si12": 2.8}, "angles_deg": {"Ge146–H147–Si10": 122, "H147–Ge146–Si12": 128, "Si11–Si12–Ge146": 48}, "imaginary_wavenumber_per_cm": 137, "stiff_vibrations_per_cm": [2076, 2135, 2141, 2174], "bonded_neighbours_Å": {"Si10": "H147 1.50, Si26 2.35, Si22 2.35, Si9 2.45", "Si11": "Ge146 2.24, Si23 2.32, Si27 2.32, Si12 2.80", "Si12": "H145 1.51, Si28 2.34, Si24 2.34, Si11 2.80, Ge146 2.67", "Ge146": "H148 1.52, H149 1.52, Si11 2.24, Si12 2.67", "H147": "Si10 1.50"}, "loewdin_charges_e": {"Si10": 0.15, "Si11": 0.2, "Si12": 0.15, "Ge146": 0.32, "H147": -0.06, "mean of all atoms": 0.04}, "gap_eV": {"r²SCAN+rVV10": 0.44, "HSE06-D3(BJ)": 0.76}, "dipole_e_Å": 0.04}, {"state": "the path's end", "is": "a minimum", "energy_eV": -0.06, "lengths_Å": {"H147–Si10": 1.49, "Ge146–Si12": 2.39, "Ge146–H147": 5.86, "Si11–Si12": 3.73}, "stiff_vibrations_per_cm": [2099, 2106, 2116, 2164], "bonded_neighbours_Å": {"Si10": "H147 1.49, Si22 2.35, Si26 2.35, Si9 2.40", "Si11": "Si27 2.32, Si23 2.32, Ge146 2.37", "Si12": "H145 1.50, Si24 2.34, Si28 2.34, Ge146 2.39", "Ge146": "H149 1.53, H148 1.53, Si11 2.37, Si12 2.39", "H147": "Si10 1.49"}, "loewdin_charges_e": {"Si10": 0.16, "Si11": 0.06, "Si12": 0.17, "Ge146": 0.15, "H147": -0.04, "mean of all atoms": 0.04}, "moments_muB": {"cell": 0.0, "Si9": -0.55, "Si11": 0.53}, "gap_eV": {"r²SCAN+rVV10": 0.7, "HSE06-D3(BJ)": 1.04}, "dipole_e_Å": -0.16}]}, "structures": {"about": "Positions in Å of the reacting groups and the atoms that hold them, with the vacuum along +z. The slab is periodic in its plane, so two bonded atoms may be printed a cell apart. The minima and saddles are r²SCAN+rVV10's.", "the path's start": "Si9 0.60 7.57 15.38; Si10 2.81 7.57 14.63; Si11 8.32 7.57 15.11; Si12 10.72 7.57 15.09; Si22 3.69 5.57 13.89; Si23 7.68 5.72 13.83; Si24 11.25 5.62 13.89; Si26 3.69 9.58 13.89; Si27 7.68 9.43 13.82; Si28 11.25 9.52 13.89; H145 11.24 7.57 16.49; Ge146 7.18 7.58 17.19; H147 5.67 7.56 16.90; H148 7.53 6.35 18.02; H149 7.50 8.84 17.99", "saddle 2": "Si9 0.65 7.57 15.35; Si10 3.07 7.57 15.11; Si11 8.36 7.57 14.93; Si12 10.80 7.57 15.02; Si22 3.65 5.64 13.91; Si23 7.66 5.66 13.78; Si24 11.26 5.58 13.86; Si26 3.65 9.51 13.91; Si27 7.66 9.49 13.78; Si28 11.25 9.56 13.86; H145 11.26 7.57 16.45; Ge146 7.96 7.58 17.19; H147 3.72 7.57 16.46; H148 8.06 6.33 18.05; H149 8.02 8.85 18.04", "saddle 3": "Si9 0.61 7.57 15.43; Si10 3.04 7.57 15.12; Si11 8.15 7.57 14.94; Si12 10.95 7.57 15.01; Si22 3.64 5.64 13.92; Si23 7.66 5.62 13.77; Si24 11.26 5.56 13.85; Si26 3.64 9.50 13.92; Si27 7.66 9.51 13.78; Si28 11.26 9.58 13.85; H145 11.71 7.57 16.31; Ge146 9.12 7.57 16.96; H147 3.72 7.57 16.46; H148 9.47 6.30 17.70; H149 9.46 8.86 17.69", "the path's end": "Si9 0.80 7.57 15.04; Si10 3.20 7.57 15.07; Si11 7.69 7.57 15.22; Si12 11.42 7.57 15.19; Si22 3.68 5.61 13.88; Si23 7.61 5.71 13.85; Si24 11.30 5.62 13.90; Si26 3.68 9.54 13.88; Si27 7.61 9.44 13.85; Si28 11.30 9.52 13.90; H145 12.70 7.57 15.98; Ge146 9.55 7.57 16.68; H147 3.70 7.57 16.47; H148 9.52 6.33 17.57; H149 9.52 8.82 17.56"}, "notes_on_the_results": {"doubts": ["The program warned of the lowest product in HSE06-D3(BJ) (dispersion reference change).", "By intermediate 1, Si9–Si10 parted too. The equation doesn't show that, and the energies include it.", "A lower electronic state turned up at intermediate 2 and the path's end, and was relaxed there. The path itself was followed in a higher one.", "Another proposed path, which might be lower, came to nothing in DFT. A fragment took another site first.", "The single point of saddle 1, whose energy is the one used, lies 0.07 eV below the run that made its structure, so the two are probably in different electronic states.", "The single point of saddle 2, whose energy is the one used, lies 0.12 eV below the run that made its structure, so the two are probably in different electronic states."]}, "run_times": ["relaxations with the learned potential PET-MAD and D3(BJ) (149 atoms): 73 s on 8 vCPUs (AMD EPYC).", "r²SCAN+rVV10 relaxation in our DFT code, with the learned potential PET-MAD choosing the steps, 12 runs (149 atoms): 63 to 720 s each on 16 vCPUs (AMD EPYC, Intel Xeon).", "r²SCAN+rVV10 single point in our DFT code, with a search for lower electronic states, 20 runs (149 atoms): 132 to 1,032 s each on 16 vCPUs (AMD EPYC, AMD EPYC 9755, Intel Xeon).", "search for the step's paths with the learned potential PET-MAD and D3(BJ) (149 atoms): 4,705 s on 16 vCPUs (AMD EPYC).", "r²SCAN+rVV10 search for saddles and their ends in our DFT code, with the learned potential PET-MAD choosing the steps, 2 runs (149 atoms): 20,801 to 25,663 s each on 16 vCPUs (AMD EPYC, Intel Xeon Platinum 8488C).", "rev-vdW-DF2 single point in our DFT code, with a search for lower electronic states, 2 runs (149 atoms): 129 to 137 s each on 16 vCPUs (Intel Xeon).", "RPBE single point in our DFT code, with a search for lower electronic states, 2 runs (149 atoms): 90 to 132 s each on 16 vCPUs (Intel Xeon).", "HSE06-D3(BJ) single point in our DFT code, with a search for lower electronic states, 2 runs (149 atoms): 22 to 25 s each on one H100.", "rev-vdW-DF2 single points on 4 structures in our DFT code, with a search for lower electronic states (149 atoms): 720 s on 16 vCPUs (AMD EPYC).", "RPBE single points on 4 structures in our DFT code, with a search for lower electronic states (149 atoms): 550 s on 16 vCPUs (Intel Xeon 6975P-C).", "HSE06-D3(BJ) single points on 4 structures in our DFT code, with a search for lower electronic states (149 atoms): 102 s on one H100.", "r²SCAN+rVV10 force constants by finite differences in our DFT code, 5 runs (149 atoms): 871 to 6,943 s each on 16 vCPUs (AMD EPYC, Intel Xeon).", "search for the lowest product with the learned potential PET-MAD and D3(BJ) (149 atoms): 707 s on 16 vCPUs (AMD EPYC)."]}